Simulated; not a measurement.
{"pair": "Ge–La", "atomic_numbers": [32, 57], "series": ["Short-range repulsion between Ge and another atom", "Short-range repulsion between La and another atom"], "about": "The energy of two neutral atoms as they're pushed together, over that of the separate atoms in the same method. It sets how an ion scatters and slows in plasma etching, sputtering and implantation. Each value is that of the lowest electronic state found with the nuclei at rest. A real collision can be too fast to stay in that state, and can eject electrons, and in a solid the neighbours change the last few eV.", "method": "All-electron calculations in PySCF, spin-unrestricted, with scalar relativity (spin-free X2C), Gaussian nuclei, density fitting and no spin–orbit coupling. The basis is Dyall's uncontracted all-electron triple-zeta one, to which we added even-tempered diffuse functions, and d and f functions in its gaps. It has no counterpoise correction. Of the functionals, r²SCAN is the main one, and only ωB97M-V has a term for dispersion.", "search": "At each distance r²SCAN searched the spins and the numbers of filled σ, π, δ and φ orbitals, in the like double-zeta basis, with real orbitals and the symmetry C2v. It moved one electron at a time, tried the neighbouring distances' configurations and orbitals, and tried opposite spins on the two atoms. The other methods ranked up to twelve of its configurations within 2 eV of its lowest, in that basis. Its own lowest few and each of theirs were then run in the triple-zeta basis, where each method gives its lowest. They all start from r²SCAN's orbitals, so they can miss a state that it puts higher or lacks, as where Hartree–Fock would part the two spins further, or slide into another of the same symmetry. No solution's stability was tested, so one may be a saddle point, and too high. For each free atom, up to eight within 2 eV were run in every method. A d-block atom was also run from every high-spin filling of its s and d orbitals, and of their hybrids. Under about 100 eV, Hartree–Fock then made a like search of its own for the pair, and gives the lower of its two results. MP2 and CCSD(T) weren't run on that search's states.", "correlated_methods": "CCSD(T) is unrestricted MP2 in the triple-zeta basis, plus the difference between CCSD(T) and MP2 in the double-zeta one, without its highest empty orbitals. For the pair it's the lowest over the configurations that are lowest in r²SCAN, ωB97M-V or MP2. A run with an amplitude over 0.6 has broken down, and isn't counted, for the pair or for an atom. CCSD(T) also needs the same Hartree–Fock determinant in both bases. So under 100 eV it isn't given where a jump in the difference between their MP2 correlation energies suggests otherwise, as at about 0.2% of points. MP2 and CCSD(T) correlate the outer 25 of the 89 electrons, and are given only at distances where a gap still lies between those and the rest. In MP2 tests of four heavy pairs that freeze shallow shells, that raised the repulsion by up to 4% at 20 to 110 eV, and by up to 16% at a few eV.", "formulas": "ZBL, Kr–C and Molière aren't calculations of this pair. They're the general screened Coulomb formulas that simulators of sputtering and implantation use, with the last two on Firsov's screening length, as in SDTrimSP's manual (Mutzke et al., report IPP 2019-02).", "numerical_checks": "A sample of 89 pairs was searched again, about twice as widely. Atoms with open d shells are the hardest to search, and there is one such atom in 39 of those pairs, and two in 14. Of the sample's 1845 distances, the second search was over 0.05 eV lower at 5 (at worst by 0.08 eV, for Mg–La at 2.2 Å, or 4% of its energy of 2.11 eV), and the first at 4 (at worst by 0.12 eV, for Br–Zr at 2 Å, or 7.1% of its energy of -1.67 eV). At 24 test geometries of 12 pairs, a much finer grid, exact integrals on the same density, and dropping fewer nearly dependent functions each moved r²SCAN's repulsion by at most 0.004 eV, and at most 0.7%.", "lab_check": "This sort of pair hasn't been checked against measurements, which we have only for pairs of noble gases. Pairs of noble gases missed our check against 26 curves of 14 pairs, which were fitted to the scattering of fast beams between 1954 and 1974, and mostly come from one review (Leonas, Sov. Phys. Usp. 15, 266 (1973)). At the middles of those curves, from 0.4 to 78 eV, r²SCAN's closest approach is off by a mean 5.4% (the mark was 5%, the signed mean is +3.7% and the worst 13%), CCSD(T)'s by 5.4% and the ZBL formula's by 9.7%. In its changes between pairs, of a mean 0.61 Å, r²SCAN is off by 21% (the mark was a third), with the right sign in 219 of the 222 over 0.1 Å.", "doubts": ["CCSD(T) puts the free La atom's configuration that is lowest in r²SCAN 0.4 eV over another. So the two methods' curves end in unlike atoms, and r²SCAN's last few eV are less sure, as are the formulas' errors against them.", "Some of these results are doubtful; see the notes after them."], "free_atoms_in_r²SCAN": {"Ge": {"spin": 2, "highest_filled_level_eV": -4.69}, "La": {"spin": 3, "highest_filled_level_eV": -2.94, "spin_in_other_methods": {"LDA": 1, "PBE0": 1, "ωB97M-V": 1, "MP2": 1, "CCSD(T)": 1}}}, "energies_eV": [{"distance_Å": 0.3, "r²SCAN": 10533.2, "LDA": 10507.3, "PBE0": 10527.5, "ωB97M-V": 10533.1, "Hartree–Fock": 10547.2, "ZBL": 11068.9, "Kr–C": 10464.5, "Molière": 11133.6}, {"distance_Å": 0.35, "r²SCAN": 7137.6, "LDA": 7116.2, "PBE0": 7134.4, "ωB97M-V": 7139.1, "Hartree–Fock": 7155.2, "ZBL": 7409.5, "Kr–C": 6990.9, "Molière": 7784.2}, {"distance_Å": 0.4, "r²SCAN": 4928.5, "LDA": 4911.4, "PBE0": 4925.9, "ωB97M-V": 4930.0, "Hartree–Fock": 4943.1, "MP2": 4937.9, "CCSD(T)": 4939.1, "ZBL": 5133.9, "Kr–C": 4822.9, "Molière": 5611.7}, {"distance_Å": 0.45, "r²SCAN": 3457.4, "LDA": 3443.3, "PBE0": 3456.2, "ωB97M-V": 3459.4, "Hartree–Fock": 3472.6, "MP2": 3466.4, "CCSD(T)": 3467.8, "ZBL": 3656.6, "Kr–C": 3414.7, "Molière": 4134.7}, {"distance_Å": 0.5, "r²SCAN": 2508.3, "LDA": 2496.3, "PBE0": 2508.1, "ωB97M-V": 2510.6, "Hartree–Fock": 2524.9, "MP2": 2516.6, "CCSD(T)": 2518.7, "ZBL": 2663.5, "Kr–C": 2470.3, "Molière": 3095.7}, {"distance_Å": 0.6, "r²SCAN": 1416.0, "LDA": 1407.5, "PBE0": 1416.3, "ωB97M-V": 1419.1, "Hartree–Fock": 1430.0, "MP2": 1424.6, "CCSD(T)": 1426.2, "ZBL": 1489.1, "Kr–C": 1361.3, "Molière": 1795.2}, {"distance_Å": 0.7, "r²SCAN": 841.6, "LDA": 835.1, "PBE0": 842.4, "ωB97M-V": 844.6, "Hartree–Fock": 854.6, "MP2": 849.6, "CCSD(T)": 850.9, "ZBL": 877.4, "Kr–C": 791.0, "Molière": 1074.2}, {"distance_Å": 0.8, "r²SCAN": 506.0, "LDA": 500.2, "PBE0": 506.5, "ωB97M-V": 507.8, "Hartree–Fock": 517.1, "MP2": 511.2, "CCSD(T)": 512.5, "ZBL": 537.6, "Kr–C": 477.7, "Molière": 656.8}, {"distance_Å": 0.9, "r²SCAN": 311.2, "LDA": 306.8, "PBE0": 311.9, "ωB97M-V": 312.8, "Hartree–Fock": 320.5, "MP2": 315.0, "CCSD(T)": 316.1, "ZBL": 339.6, "Kr–C": 296.9, "Molière": 408.2}, {"distance_Å": 1.0, "r²SCAN": 199.9, "LDA": 196.4, "PBE0": 200.7, "ωB97M-V": 201.3, "Hartree–Fock": 207.9, "MP2": 202.8, "CCSD(T)": 203.8, "ZBL": 220.1, "Kr–C": 188.5, "Molière": 256.8}, {"distance_Å": 1.1, "r²SCAN": 132.8, "LDA": 129.8, "PBE0": 133.5, "ωB97M-V": 133.9, "Hartree–Fock": 139.9, "MP2": 135.0, "CCSD(T)": 135.9, "ZBL": 145.8, "Kr–C": 121.6, "Molière": 163.3}, {"distance_Å": 1.2, "r²SCAN": 89.35, "LDA": 86.64, "PBE0": 89.93, "ωB97M-V": 90.3, "Hartree–Fock": 95.75, "MP2": 90.93, "CCSD(T)": 91.92, "ZBL": 98.5, "Kr–C": 79.38, "Molière": 104.6}, {"distance_Å": 1.3, "r²SCAN": 59.96, "LDA": 57.55, "PBE0": 60.45, "ωB97M-V": 60.77, "Hartree–Fock": 65.71, "MP2": 61.16, "CCSD(T)": 62.12, "ZBL": 67.74, "Kr–C": 52.33, "Molière": 67.54}, {"distance_Å": 1.4, "r²SCAN": 39.76, "LDA": 37.64, "PBE0": 40.23, "ωB97M-V": 40.52, "Hartree–Fock": 44.87, "MP2": 40.76, "CCSD(T)": 41.59, "ZBL": 47.36, "Kr–C": 34.77, "Molière": 43.86}, {"distance_Å": 1.5, "r²SCAN": 25.88, "LDA": 23.89, "PBE0": 26.23, "ωB97M-V": 26.45, "Hartree–Fock": 30.41, "MP2": 26.65, "CCSD(T)": 27.37, "ZBL": 33.6, "Kr–C": 23.24, "Molière": 28.62}, {"distance_Å": 1.6, "r²SCAN": 16.37, "LDA": 14.53, "PBE0": 16.62, "ωB97M-V": 16.82, "Hartree–Fock": 20.48, "MP2": 17.01, "CCSD(T)": 17.63, "ZBL": 24.17, "Kr–C": 15.62, "Molière": 18.76}, {"distance_Å": 1.8, "r²SCAN": 5.495, "LDA": 3.946, "PBE0": 5.61, "ωB97M-V": 5.744, "Hartree–Fock": 9.026, "MP2": 5.664, "CCSD(T)": 6.34, "ZBL": 12.95, "Kr–C": 7.144, "Molière": 8.154}, {"distance_Å": 2.0, "r²SCAN": 0.277, "LDA": -0.791, "PBE0": 0.483, "ωB97M-V": 0.645, "Hartree–Fock": 3.542, "MP2": 0.625, "CCSD(T)": 1.123, "ZBL": 7.221, "Kr–C": 3.311, "Molière": 3.588}, {"distance_Å": 2.2, "r²SCAN": -1.98, "LDA": -2.906, "PBE0": -1.796, "ωB97M-V": -1.523, "Hartree–Fock": 1.034, "MP2": -1.706, "CCSD(T)": -1.274, "ZBL": 4.15, "Kr–C": 1.55, "Molière": 1.595}, {"distance_Å": 2.4, "r²SCAN": -2.729, "LDA": -3.581, "PBE0": -2.572, "ωB97M-V": -2.225, "Hartree–Fock": -0.346, "MP2": -2.235, "CCSD(T)": -2.151, "ZBL": 2.442, "Kr–C": 0.732, "Molière": 0.715}], "closest_approach": {"about": "The turning point of a head-on collision with that energy in the centre-of-mass frame, by interpolating each method's energies.", "values": [{"energy_eV": 1, "distance_Å": {"r²SCAN": 1.96, "LDA": 1.904, "PBE0": 1.97, "ωB97M-V": 1.979, "Hartree–Fock": 2.203, "MP2": 1.978, "CCSD(T)": 2.007, "ZBL": 2.752, "Kr–C": 2.317, "Molière": 2.316}, "formulas'_errors_in_%_of_r²SCAN's_distance": {"ZBL": 40.4, "Kr–C": 18.2, "Molière": 18.2}, "of_the_methods_but_Hartree–Fock": {"spread_in_%_of_r²SCAN's_distance": 5.2, "against_ZBL": "all stop the atoms closer together"}}, {"energy_eV": 3, "distance_Å": {"r²SCAN": 1.877, "LDA": 1.829, "PBE0": 1.882, "ωB97M-V": 1.887, "Hartree–Fock": 2.033, "MP2": 1.886, "CCSD(T)": 1.909, "ZBL": 2.322, "Kr–C": 2.026, "Molière": 2.044}, "formulas'_errors_in_%_of_r²SCAN's_distance": {"ZBL": 23.7, "Kr–C": 8.0, "Molière": 8.9}, "of_the_methods_but_Hartree–Fock": {"spread_in_%_of_r²SCAN's_distance": 4.2, "against_ZBL": "all stop the atoms closer together"}}, {"energy_eV": 10, "distance_Å": {"r²SCAN": 1.698, "LDA": 1.667, "PBE0": 1.701, "ωB97M-V": 1.704, "Hartree–Fock": 1.776, "MP2": 1.704, "CCSD(T)": 1.717, "ZBL": 1.887, "Kr–C": 1.714, "Molière": 1.751}, "formulas'_errors_in_%_of_r²SCAN's_distance": {"ZBL": 11.1, "Kr–C": 0.9, "Molière": 3.1}, "of_the_methods_but_Hartree–Fock": {"spread_in_%_of_r²SCAN's_distance": 2.9, "against_ZBL": "all stop the atoms closer together"}}, {"energy_eV": 30, "distance_Å": {"r²SCAN": 1.466, "LDA": 1.451, "PBE0": 1.469, "ωB97M-V": 1.471, "Hartree–Fock": 1.503, "MP2": 1.473, "CCSD(T)": 1.478, "ZBL": 1.534, "Kr–C": 1.436, "Molière": 1.489}, "formulas'_errors_in_%_of_r²SCAN's_distance": {"ZBL": 4.6, "Kr–C": -2.0, "Molière": 1.5}, "of_the_methods_but_Hartree–Fock": {"spread_in_%_of_r²SCAN's_distance": 1.9, "against_ZBL": "all stop the atoms closer together"}}, {"energy_eV": 100, "distance_Å": {"r²SCAN": 1.172, "LDA": 1.164, "PBE0": 1.173, "ωB97M-V": 1.174, "Hartree–Fock": 1.188, "MP2": 1.176, "CCSD(T)": 1.178, "ZBL": 1.196, "Kr–C": 1.146, "Molière": 1.21}, "formulas'_errors_in_%_of_r²SCAN's_distance": {"ZBL": 2.1, "Kr–C": -2.2, "Molière": 3.3}, "of_the_methods_but_Hartree–Fock": {"spread_in_%_of_r²SCAN's_distance": 1.2, "against_ZBL": "all stop the atoms closer together"}}, {"energy_eV": 300, "distance_Å": {"r²SCAN": 0.908, "LDA": 0.905, "PBE0": 0.908, "ωB97M-V": 0.909, "Hartree–Fock": 0.915, "MP2": 0.911, "CCSD(T)": 0.911, "ZBL": 0.928, "Kr–C": 0.898, "Molière": 0.966}, "formulas'_errors_in_%_of_r²SCAN's_distance": {"ZBL": 2.2, "Kr–C": -1.1, "Molière": 6.4}, "of_the_methods_but_Hartree–Fock": {"spread_in_%_of_r²SCAN's_distance": 0.7, "against_ZBL": "all stop the atoms closer together"}}, {"energy_eV": 1000, "distance_Å": {"r²SCAN": 0.666, "LDA": 0.665, "PBE0": 0.666, "ωB97M-V": 0.667, "Hartree–Fock": 0.669, "MP2": 0.668, "CCSD(T)": 0.668, "ZBL": 0.674, "Kr–C": 0.656, "Molière": 0.714}, "formulas'_errors_in_%_of_r²SCAN's_distance": {"ZBL": 1.2, "Kr–C": -1.6, "Molière": 7.2}, "of_the_methods_but_Hartree–Fock": {"spread_in_%_of_r²SCAN's_distance": 0.5, "against_ZBL": "all stop the atoms closer together"}}, {"energy_eV": 3000, "distance_Å": {"r²SCAN": 0.4716, "LDA": 0.4709, "PBE0": 0.4715, "ωB97M-V": 0.4717, "Hartree–Fock": 0.4724, "MP2": 0.472, "CCSD(T)": 0.4721, "ZBL": 0.4809, "Kr–C": 0.4696, "Molière": 0.506}, "formulas'_errors_in_%_of_r²SCAN's_distance": {"ZBL": 2.0, "Kr–C": -0.4, "Molière": 7.2}, "of_the_methods_but_Hartree–Fock": {"spread_in_%_of_r²SCAN's_distance": 0.3, "against_ZBL": "all stop the atoms closer together"}}]}, "momentum_transfer_cross_section": {"about": "The classical scattering integral of 1 − cos θ over the impact area, at that energy in the centre-of-mass frame, by our own quadrature. A calculated curve counts only where it's positive, so the pair's attraction is left out. The nuclear stopping is the energy that the moving atom loses to one at rest, integrated over the impact area, and so is that area times half its loss in a head-on collision. It's for the elements' mean masses, and leaves out electronic stopping.", "values": [{"energy_eV": 100, "area_Å²": {"r²SCAN": 5.04, "LDA": 4.97, "PBE0": 5.05, "ωB97M-V": 5.06, "Hartree–Fock": 5.19, "MP2": 5.08, "CCSD(T)": 5.1, "ZBL": 5.21, "Kr–C": 4.73, "Molière": 5.21}, "formulas'_errors_in_%_of_r²SCAN's_area": {"ZBL": 3.5, "Kr–C": -6.0, "Molière": 3.5}, "nuclear_stopping": {"Ge on La": {"energy_in_the_laboratory_eV": 152, "eV_Å²": {"r²SCAN": 346.0, "ZBL": 358.0}}, "La on Ge": {"energy_in_the_laboratory_eV": 291, "eV_Å²": {"r²SCAN": 661.0, "ZBL": 685.0}}}}, {"energy_eV": 300, "area_Å²": {"r²SCAN": 3.1, "LDA": 3.08, "PBE0": 3.11, "ωB97M-V": 3.11, "Hartree–Fock": 3.16, "MP2": 3.12, "CCSD(T)": 3.13, "ZBL": 3.21, "Kr–C": 2.99, "Molière": 3.42}, "formulas'_errors_in_%_of_r²SCAN's_area": {"ZBL": 3.4, "Kr–C": -3.5, "Molière": 10.2}, "nuclear_stopping": {"Ge on La": {"energy_in_the_laboratory_eV": 457, "eV_Å²": {"r²SCAN": 639.0, "ZBL": 661.0}}, "La on Ge": {"energy_in_the_laboratory_eV": 874, "eV_Å²": {"r²SCAN": 1220.0, "ZBL": 1260.0}}}}, {"energy_eV": 1000, "area_Å²": {"r²SCAN": 1.71, "LDA": 1.7, "PBE0": 1.71, "ωB97M-V": 1.71, "Hartree–Fock": 1.73, "MP2": 1.72, "CCSD(T)": 1.72, "ZBL": 1.76, "Kr–C": 1.66, "Molière": 1.96}, "formulas'_errors_in_%_of_r²SCAN's_area": {"ZBL": 2.6, "Kr–C": -3.1, "Molière": 14.4}, "nuclear_stopping": {"Ge on La": {"energy_in_the_laboratory_eV": 1523, "eV_Å²": {"r²SCAN": 1170.0, "ZBL": 1210.0}}, "La on Ge": {"energy_in_the_laboratory_eV": 2913, "eV_Å²": {"r²SCAN": 2250.0, "ZBL": 2310.0}}}}, {"energy_eV": 3000, "area_Å²": {"r²SCAN": 0.901, "LDA": 0.898, "PBE0": 0.901, "ωB97M-V": 0.901, "Hartree–Fock": 0.905, "MP2": 0.903, "CCSD(T)": 0.904, "ZBL": 0.93, "Kr–C": 0.884, "Molière": 1.04}, "formulas'_errors_in_%_of_r²SCAN's_area": {"ZBL": 3.3, "Kr–C": -1.8, "Molière": 15.9}, "nuclear_stopping": {"Ge on La": {"energy_in_the_laboratory_eV": 4569, "eV_Å²": {"r²SCAN": 1860.0, "ZBL": 1920.0}}, "La on Ge": {"energy_in_the_laboratory_eV": 8738, "eV_Å²": {"r²SCAN": 3550.0, "ZBL": 3660.0}}}}]}, "electronic_states": {"about": "In r²SCAN. The screening is the energy as a share of the bare nuclei's repulsion. The spin is the excess of electrons with one spin over those with the other, or 2S. Where S² is well over S(S + 1), the determinant mixes several spin states, and its spin needn't be the true ground state's. Other methods' spins are given where their lowest configuration's differs. A dipole is positive if the second atom's end is. The next configuration's energy is over the lowest's, and is given only where one that was run lies within 1 eV. It has to differ in its numbers of σ, π, δ or φ electrons, or of doubly filled orbitals.", "values": [{"distance_Å": 0.3, "screening": 0.12, "electrons": "32 σ, 37 π, 16 δ, 4 φ", "spin": 1, "S²": 0.75, "highest_filled_level_eV": -2.88, "dipole_D": -0.14, "starts_tried": 14}, {"distance_Å": 0.35, "screening": 0.0951, "electrons": "32 σ, 37 π, 16 δ, 4 φ", "spin": 1, "S²": 0.75, "highest_filled_level_eV": -1.95, "dipole_D": -0.76, "starts_tried": 13}, {"distance_Å": 0.4, "screening": 0.0751, "electrons": "33 σ, 36 π, 16 δ, 4 φ", "spin": 1, "S²": 0.75, "highest_filled_level_eV": -3.47, "dipole_D": 0.54, "next_configuration_eV": 0.24, "starts_tried": 20}, {"distance_Å": 0.45, "screening": 0.0592, "electrons": "34 σ, 36 π, 15 δ, 4 φ", "spin": 1, "S²": 0.75, "highest_filled_level_eV": -3.69, "dipole_D": -1.09, "starts_tried": 18}, {"distance_Å": 0.5, "screening": 0.0478, "electrons": "34 σ, 36 π, 16 δ, 3 φ", "spin": 1, "S²": 0.75, "highest_filled_level_eV": -2.92, "dipole_D": -2.03, "next_configuration_eV": 0.38, "starts_tried": 28}, {"distance_Å": 0.6, "screening": 0.0323, "electrons": "35 σ, 38 π, 14 δ, 2 φ", "spin": 7, "S²": 15.75, "highest_filled_level_eV": -3.13, "dipole_D": 2.48, "next_configuration_eV": 0.52, "starts_tried": 29}, {"distance_Å": 0.7, "screening": 0.0224, "electrons": "36 σ, 38 π, 14 δ, 1 φ", "spin": 5, "S²": 8.77, "highest_filled_level_eV": -3.65, "dipole_D": 1.18, "starts_tried": 21}, {"distance_Å": 0.8, "screening": 0.0154, "electrons": "36 σ, 40 π, 13 δ", "spin": 1, "S²": 0.78, "highest_filled_level_eV": -2.4, "dipole_D": 1.61, "next_configuration_eV": 0.03, "starts_tried": 21}, {"distance_Å": 0.9, "screening": 0.0107, "electrons": "36 σ, 40 π, 13 δ", "spin": 1, "S²": 0.75, "highest_filled_level_eV": -3.06, "dipole_D": 2.7, "starts_tried": 20}, {"distance_Å": 1.0, "screening": 0.00761, "electrons": "36 σ, 40 π, 13 δ", "spin": 1, "S²": 0.76, "highest_filled_level_eV": -3.37, "dipole_D": 3.83, "starts_tried": 16}, {"distance_Å": 1.1, "screening": 0.00556, "electrons": "36 σ, 40 π, 13 δ", "spin": 1, "S²": 0.76, "highest_filled_level_eV": -3.14, "dipole_D": 4.73, "starts_tried": 17}, {"distance_Å": 1.2, "screening": 0.00408, "electrons": "36 σ, 40 π, 13 δ", "spin": 1, "S²": 0.76, "highest_filled_level_eV": -2.69, "dipole_D": 5.22, "next_configuration_eV": 0.82, "starts_tried": 48}, {"distance_Å": 1.3, "screening": 0.00297, "electrons": "36 σ, 40 π, 13 δ", "spin": 1, "S²": 0.75, "highest_filled_level_eV": -2.53, "dipole_D": 5.16, "next_configuration_eV": 0.4, "starts_tried": 51}, {"distance_Å": 1.4, "screening": 0.00212, "electrons": "36 σ, 40 π, 13 δ", "spin": 1, "S²": 0.75, "highest_filled_level_eV": -2.67, "dipole_D": 4.29, "next_configuration_eV": 0.17, "starts_tried": 54}, {"distance_Å": 1.5, "screening": 0.00148, "electrons": "37 σ, 40 π, 12 δ", "spin": 1, "S²": 0.75, "highest_filled_level_eV": -2.83, "dipole_D": 3.59, "next_configuration_eV": 0.2, "starts_tried": 52}, {"distance_Å": 1.6, "screening": 0.000997, "electrons": "37 σ, 40 π, 12 δ", "spin": 1, "S²": 0.75, "highest_filled_level_eV": -2.96, "dipole_D": 3.53, "next_configuration_eV": 0.37, "starts_tried": 51}, {"distance_Å": 1.8, "screening": 0.000377, "electrons": "37 σ, 40 π, 12 δ", "spin": 1, "S²": 0.75, "highest_filled_level_eV": -2.93, "dipole_D": 4.92, "next_configuration_eV": 0.64, "starts_tried": 42}, {"distance_Å": 2.0, "screening": 2.11e-05, "electrons": "37 σ, 40 π, 12 δ", "spin": 1, "S²": 0.76, "highest_filled_level_eV": -3.1, "dipole_D": 4.48, "starts_tried": 44}, {"distance_Å": 2.2, "screening": -0.000166, "electrons": "37 σ, 40 π, 12 δ", "spin": 1, "S²": 0.76, "highest_filled_level_eV": -3.46, "dipole_D": 5.48, "next_configuration_eV": 0.76, "starts_tried": 42}, {"distance_Å": 2.4, "screening": -0.000249, "electrons": "37 σ, 40 π, 12 δ", "spin": 1, "S²": 0.77, "highest_filled_level_eV": -3.42, "dipole_D": 6.27, "spin_in_other_methods": {"Hartree–Fock": 3}, "next_configuration_eV": 0.34, "starts_tried": 46}]}, "convergence_with_the_basis": [{"distance_Å": 0.45, "r²SCAN_eV": {"double_zeta": 3513.9, "triple_zeta": 3457.4, "quadruple_zeta": 3438.2}, "triple_over_quadruple_in_%": 0.6}, {"distance_Å": 0.9, "r²SCAN_eV": {"double_zeta": 315.8, "triple_zeta": 311.2, "quadruple_zeta": 309.9}, "triple_over_quadruple_in_%": 0.4}, {"distance_Å": 1.5, "r²SCAN_eV": {"double_zeta": 26.14, "triple_zeta": 25.88, "quadruple_zeta": 25.67}, "triple_over_quadruple_in_%": 0.8}, {"distance_Å": 1.8, "r²SCAN_eV": {"double_zeta": 5.604, "triple_zeta": 5.495, "quadruple_zeta": 5.425}, "triple_over_quadruple_in_%": 1.3}], "against_VASP": {"about": "How close VASP's PAW files can come. These are other runs than those above: r²SCAN without spin and with Fermi smearing of 0.3 eV, for the pair and its atoms, so that both codes treat spin and occupations alike. The values are free energies. VASP had its PBE-made files, a cubic box of 11 Å and the stated cutoff. Its error is against PySCF with all electrons, and includes those of its frozen cores, its overlapping spheres, its cutoff and its box, and that of PySCF's basis. The box's reached 3.5% in tests with Cs, at 3 eV. VASP's error is given as a percentage only where the all-electron repulsion is over 3 eV. A null is a run that didn't converge or finish, as VASP's may not where its spheres overlap far.", "values": [{"distance_Å": 1.0, "all_electrons_eV": 199.9, "VASP_eV": {"Ge and La_s at 400 eV": 102.9, "Ge_d and La at 400 eV": 189.1, "Ge_sv_GW and La_GW at 900 eV": 214.4}, "error_in_%": {"Ge and La_s at 400 eV": -48.5, "Ge_d and La at 400 eV": -5.4, "Ge_sv_GW and La_GW at 900 eV": 7.3}}, {"distance_Å": 1.1, "all_electrons_eV": 132.8, "VASP_eV": {"Ge and La_s at 400 eV": 74.81, "Ge_d and La at 400 eV": 130.8, "Ge_sv_GW and La_GW at 900 eV": 139.1}, "error_in_%": {"Ge and La_s at 400 eV": -43.7, "Ge_d and La at 400 eV": -1.5, "Ge_sv_GW and La_GW at 900 eV": 4.7}}, {"distance_Å": 1.2, "all_electrons_eV": 89.27, "VASP_eV": {"Ge and La_s at 400 eV": 54.36, "Ge_d and La at 400 eV": 90.8, "Ge_sv_GW and La_GW at 900 eV": 90.78}, "error_in_%": {"Ge and La_s at 400 eV": -39.1, "Ge_d and La at 400 eV": 1.7, "Ge_sv_GW and La_GW at 900 eV": 1.7}}, {"distance_Å": 1.3, "all_electrons_eV": 59.81, "VASP_eV": {"Ge and La_s at 400 eV": 39.43, "Ge_d and La at 400 eV": 61.82, "Ge_sv_GW and La_GW at 900 eV": 59.64}, "error_in_%": {"Ge and La_s at 400 eV": -34.1, "Ge_d and La at 400 eV": 3.4, "Ge_sv_GW and La_GW at 900 eV": -0.3}}, {"distance_Å": 1.4, "all_electrons_eV": 39.6, "VASP_eV": {"Ge and La_s at 400 eV": 28.47, "Ge_d and La at 400 eV": 40.86, "Ge_sv_GW and La_GW at 900 eV": 39.29}, "error_in_%": {"Ge and La_s at 400 eV": -28.1, "Ge_d and La at 400 eV": 3.2, "Ge_sv_GW and La_GW at 900 eV": -0.8}}, {"distance_Å": 1.5, "all_electrons_eV": 25.75, "VASP_eV": {"Ge and La_s at 400 eV": 20.26, "Ge_d and La at 400 eV": 26.24, "Ge_sv_GW and La_GW at 900 eV": 25.63}, "error_in_%": {"Ge and La_s at 400 eV": -21.3, "Ge_d and La at 400 eV": 1.9, "Ge_sv_GW and La_GW at 900 eV": -0.5}}, {"distance_Å": 1.6, "all_electrons_eV": 16.27, "VASP_eV": {"Ge and La_s at 400 eV": 13.99, "Ge_d and La at 400 eV": 16.33, "Ge_sv_GW and La_GW at 900 eV": 16.27}, "error_in_%": {"Ge and La_s at 400 eV": -14.0, "Ge_d and La at 400 eV": 0.3, "Ge_sv_GW and La_GW at 900 eV": 0.0}}, {"distance_Å": 1.8, "all_electrons_eV": 5.342, "VASP_eV": {"Ge and La_s at 400 eV": 5.44, "Ge_d and La at 400 eV": 5.258, "Ge_sv_GW and La_GW at 900 eV": 5.392}, "error_in_%": {"Ge and La_s at 400 eV": 1.8, "Ge_d and La at 400 eV": -1.6, "Ge_sv_GW and La_GW at 900 eV": 0.9}}, {"distance_Å": 2.0, "all_electrons_eV": 0.277, "VASP_eV": {"Ge and La_s at 400 eV": 0.582, "Ge_d and La at 400 eV": 0.279, "Ge_sv_GW and La_GW at 900 eV": 0.349}}, {"distance_Å": 2.2, "all_electrons_eV": -1.965, "VASP_eV": {"Ge and La_s at 400 eV": -1.807, "Ge_d and La at 400 eV": -1.918, "Ge_sv_GW and La_GW at 900 eV": -1.881}}]}, "notes_on_the_results": {"doubts": ["At 0.8, 1.5, 1.6 Å a coupled-cluster amplitude is over 0.25, so one determinant describes the pair poorly, and MP2 and CCSD(T) are less sure there."]}, "run_times": ["a free atom's levels in PySCF, in r²SCAN and then Hartree–Fock, to choose its frozen core, 2 runs (1 atoms): 3 to 38 s each on 16 vCPUs (AMD EPYC).", "all-electron runs of a free atom in PySCF: a search of its configurations in r²SCAN, and then LDA, PBE0, ωB97M-V, Hartree–Fock, MP2 and CCSD(T), 2 runs (1 atoms): 18 to 1,109 s each on 16 vCPUs (AMD EPYC, Intel Xeon).", "all-electron runs of the pair at each distance in PySCF: a search of its configurations in r²SCAN, and then LDA, PBE0, ωB97M-V, Hartree–Fock, MP2 and CCSD(T) (2 atoms): 6,795 s on 32 vCPUs (AMD EPYC).", "a search of the pair's configurations, in all-electron Hartree–Fock in PySCF (2 atoms): 9,033 s on 16 vCPUs (AMD EPYC).", "all-electron runs of a free atom in PySCF, from each high-spin filling of its s and d orbitals: r²SCAN, LDA, PBE0, ωB97M-V, Hartree–Fock, MP2 and CCSD(T) (1 atoms): 570 s on 16 vCPUs (AMD EPYC).", "all-electron r²SCAN single points without spin in PySCF, of the pair and its atoms (2 atoms): 194 s on 16 vCPUs (AMD EPYC)."]}